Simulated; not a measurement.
{"formula": "FeAl2Cl8", "space_group": "C2/m", "property": "refractive index and optical absorption", "method": {"name": "r²SCAN+U+rVV10 by independent particles, moved to HSE06's gap, without excitons, local fields, phonons or spin–orbit coupling", "program": "dft", "known_error": "We have no test on magnets, and in our tests on 54 other crystals with direct gaps over 1.2 eV, it missed the refractive index measured below the gap by 3% on average."}, "notes": ["In a magnet one shift for all transitions is crude, and those within an ion's own shell, which colour many such crystals, are missing. Local fields would lower the index and the absorption most for light polarised perpendicular to its chains.", "The onsets share the error of HSE06's gap. In our tests on 44 magnetic insulators of 3d metals, HSE06 missed the measured gap, mostly an edge of absorption, by 0.7 eV on average, and was usually too wide.", "The remaining notes are on the crystal's structure and ground state.", "In our tests on five chlorides and bromides, the gap in r²SCAN with a U was up to 1.5 eV too narrow.", "r²SCAN+U+rVV10 can choose the wrong magnetic order, or give one to a crystal that really has none."], "caution": "The crystal's structure or ground state is in some doubt; see the notes after the results.", "structure": {"cell": {"a": 12.54, "b": 7.534, "c": 5.905, "beta": 93.97}, "sites": [["Fe", "2a", 0, 0, 0], ["Al", "4i", 0.1766, 0, 0.63], ["Cl", "4i", 0.167, 0, 0.2609], ["Cl", "4i", 0.3392, 0, 0.7374], ["Cl", "8j", 0.0874, 0.2209, 0.7595]], "relaxed_in": "r²SCAN+U+rVV10 (U = 2.5 eV on Fe)", "starting_structure": "a calculated one from the Alexandria database"}, "values": {"refractive_index_at_long_wavelengths": 1.72, "electronic_permittivity": 2.94, "refractive_index_at_589_nm": 1.74, "refractive_index_at_589_nm_by_polarisation": {"along b": 1.71, "at 33° from c": 1.75, "at 29° from a": 1.76}, "birefringence_at_long_wavelengths": 0.047, "birefringence_at_589_nm": 0.05, "abbe_number": 41, "onset_of_direct_absorption_at_1_per_μm_eV": 4.62, "onset_above_band_gap_eV": 0.57, "onset_of_direct_absorption_at_10_per_μm_eV": 5.42, "direct_absorption_at_589_nm_per_μm": 0, "efficiency_of_an_ideal_solar_cell_0.5_μm_thick_by_direct_absorption_percent": 0.0}, "ground_state": {"method": "r²SCAN+U+rVV10", "program": "dft", "energy_above_hull_meV_per_atom": 27, "magnetic_order": "antiferromagnetic", "kind_of_order_is_decided_in_this_method": false}, "notes_on_the_results": {"notes": ["Every transition is moved up by 0.64 eV, which makes the least direct gap 4.07 eV, as in HSE06. That is also its band gap, to within 0.02 eV.", "The transition across r²SCAN+U+rVV10's least direct gap is forbidden or nearly so: its Kane energy 2|p|²/m is under 0.01 eV. No transition at that point up to 3.0 eV higher has a mean Kane energy of 1 eV.", "Direct absorption that is under 1 per μm, but can still matter in a thick piece, begins at the least direct gap of 4.07 eV.", "Some polarisation reaches 1 per μm at 4.61 eV, and at 4.78 eV all of them do, a spread of 0.17 eV. The first polarisation lies at 32° from a and the last at 9° from c, 45° apart. In between, the strongest absorption falls back to 1.3 per μm, at 4.71 eV.", "Up to 11 eV, the mean ε₂, smoothed by 0.1 eV, has a peak of 0.64 at 5.4 eV.", "The remaining notes are on the crystal's structure and ground state.", "The crystal's relaxation moved far from the starting structure.", "The magnetic order is undecided, since the lowest states are too close to rank with confidence.", "The gap depends on the order: in r²SCAN+U+rVV10 and on the same k-points, another state, with a net moment of 4.0 μB per formula unit, has a gap that is 0.09 eV narrower."]}, "run_times": {"this_property": ["HSE06 single point with band energies (22 atoms, 16 k-points, bands at 3 k-points, spin-polarised): 28 s on 16 vCPUs (AMD EPYC).", "r²SCAN+U+rVV10 single point with independent-particle optics (22 atoms, 75 k-points, 189 bands, k·p interpolation between the k-points, spin-polarised): 97 s on 16 vCPUs (Intel Xeon).", "r²SCAN+U+rVV10 single point with independent-particle optics (22 atoms, 75 k-points, 1 k-point for the optics, 55 empty bands, spin-polarised): 83 s on 16 vCPUs (Intel Xeon).", "Together these used 55 vCPU-minutes."]}}